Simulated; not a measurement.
{"formula": "Cs3RbNa2As2", "space_group": "P3m1", "property": "Bader charges", "method": {"name": "r²SCAN+rVV10, with Bader's analysis of the density", "program": "our DFT code", "known_error": "In our tests on over 100 crystals, our DFT code's and VASP's mean charges of an element differed by 0.01 e in the median, and by about 0.3 e at most, in perchlorates, where our DFT code's match a calculation with all the electrons."}, "notes": ["Sites are numbered by element in the order of the structure's list, and are given only where an element's atoms differ by 0.05 e or more.", "A Bader charge is not an oxidation state: in a salt it's usually smaller, and in an alloy it also counts how the atoms share the space.", "Our own script averages the atoms' charges, and gives any maximum of the density on a bond between two like atoms of a non-metal or metalloid to those atoms."], "caution": "The crystal's structure or ground state is in some doubt; see the notes after the results.", "values": {"mean_charges_e": {"Cs": 0.6, "Rb": 0.68, "Na": 0.75, "As": -1.99}, "charges_of_unlike_sites_e": {"As1": -2.01, "As2": -1.96}, "mean_basin_volumes_Å3": {"Cs": 42.4, "Rb": 31.8, "Na": 13.5, "As": 58.5}}, "structure": {"cell": {"a": 5.422, "c": 11.96}, "sites": [["Cs", "1a", 0, 0, 0], ["Cs", "1a", 0, 0, 0.3247], ["Cs", "1b", "1/3", "2/3", 0.5092], ["Rb", "1b", "1/3", "2/3", 0.8273], ["Na", "1c", "2/3", "1/3", 0.1608], ["Na", "1c", "2/3", "1/3", 0.6763], ["As", "1a", 0, 0, 0.6745], ["As", "1b", "1/3", "2/3", 0.1616]], "relaxed_in": "r²SCAN+rVV10", "starting_structure": "a calculated one from the Open Quantum Materials Database"}, "ground_state": {"method": "r²SCAN+rVV10", "program": "our DFT code", "energy_above_hull_meV_per_atom": 3, "magnetic_order": "none"}, "notes_on_the_results": {"notes": ["The remaining notes are on the crystal's structure and ground state.", "The crystal's strongest bonds, judged by their lengths, formed layers before its relaxation, and now form a three-dimensional network.", "At its size, the gap in r²SCAN+rVV10 is typically 20 to 40% too narrow, by our tests, and can be under half the real one."]}, "run_times": {"this_property": ["Our DFT code, r²SCAN+rVV10 single point with Bader charges (8 atoms, 196 k-points): 15 s on 4 vCPUs (AMD EPYC)."]}}